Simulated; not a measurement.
{"formula": "BeSe2O5", "space_group": "P-1", "property": "spin–orbit splittings at the band edges", "method": {"name": "r²SCAN with spin–orbit coupling", "program": "dft", "known_error": "In our tests on 11 semiconductors with no atom heavier than tellurium, r²SCAN's split-off energies were typically 5% under the measured ones (in Carrier and Wei, arXiv:cond-mat/0403409), while its gaps are usually too narrow, and its spin splittings have had only one test against measurement (Sakano et al., arXiv:1205.3005)."}, "notes": ["The bands, and so the gap, were made self-consistent with spin–orbit coupling, with no atom moved.", "The crystal has an inversion, which with time reversal keeps every level twofold, so no band's spins are split.", "Coordinates of k are in the reciprocal axes of the conventional cell.", "The remaining notes are on the crystal's structure and ground state.", "The gap in r²SCAN+rVV10 is typically 20 to 30% too narrow, by our tests."], "caution": "The crystal's structure or ground state is in some doubt; see the notes after the results.", "structure": {"cell": {"a": 5.378, "b": 6.822, "c": 7.431, "alpha": 110.81, "beta": 104.21, "gamma": 110.23}, "sites": [["Be", "2i", 0.1353, 0.3597, 0.1523], ["Se", "2i", 0.1105, 0.3286, 0.7353], ["Se", "2i", 0.3979, 0.0611, 0.2266], ["O", "2i", 0.1246, 0.573, 0.3356], ["O", "2i", 0.1447, 0.9767, 0.3447], ["O", "2i", 0.1825, 0.876, 0.9665], ["O", "2i", 0.2316, 0.4573, 0.9983], ["O", "2i", 0.3997, 0.317, 0.2651]], "relaxed_in": "r²SCAN+rVV10", "starting_structure": "a guess, made by putting other elements into another crystal's structure, and relaxing or resizing it with learned potentials"}, "values": {"r²SCAN_gap_without_the_coupling_eV": 3.76, "r²SCAN_gap_with_the_coupling_eV": 3.75, "valence_top_at": "near k = (0.35, 0.13, −0.72)", "conduction_bottom_at": "near k = (0.33, 0.16, −0.23)", "valence_spin_splitting_meV": 0, "valence_spin_splitting_coefficient_α_eV_Å": 0, "conduction_spin_splitting_meV": 0, "conduction_spin_splitting_coefficient_α_eV_Å": 0}, "ground_state": {"method": "r²SCAN+rVV10", "program": "dft", "energy_above_hull_meV_per_atom": 0, "magnetic_order": "none"}, "notes_on_the_results": {"notes": ["Without the coupling, neither edge is a threefold level that lies clear of the other bands, so no split-off energy is given.", "The remaining notes are on the crystal's structure and ground state.", "The crystal's relaxation moved far from the starting structure."]}, "run_times": {"this_property": ["r²SCAN single point (16 atoms, 48 k-points): 10 s on 4 vCPUs (AMD EPYC).", "r²SCAN single point (16 atoms, 210 k-points): 10 s on 16 vCPUs (Intel Xeon).", "r²SCAN single point with band energies, 2 runs (16 atoms, 48 k-points): 7 s (bands at 46 k-points) and 12 s (bands at 156 k-points) on 16 vCPUs (Intel Xeon).", "r²SCAN single point with band energies (16 atoms, 48 k-points, bands at 30 k-points): 10 s on 4 vCPUs (AMD EPYC).", "r²SCAN+SOC single point with band energies (16 atoms, 48 k-points, with a search for the band edges over many further k-points): 21 s on 16 vCPUs (Intel Xeon).", "Together these used 15 vCPU-minutes."]}}